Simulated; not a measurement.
{"formula": "TiS2I2", "space_group": "C2/m", "property": "refractive index and optical absorption", "method": {"name": "r²SCAN with spin–orbit coupling, by independent particles, with the shift that would give HSE06's gap without the coupling, and without excitons, local fields or phonons", "program": "dft", "known_error": "In our tests it missed 15 measured gaps of compounds of Tl, Pb or Bi by 0.4 eV on average, mostly too low, and eight refractive indices were 4% too high."}, "notes": ["Each transition is smeared by 0.1 eV, which limits how well an onset is placed.", "Local fields would lower the index and the absorption most for light polarised perpendicular to its layers. In our tests on four layered semiconductors, that index less the one within the layers was 0.2 to 0.6 too high, so a large birefringence may be half the real one, and a small one many times too small or of the wrong sign.", "The onsets share the error of HSE06's gap. We have no test on such crystals, and in our tests on other compounds of early transition metals HSE06 was usually wider than the measured gap, mostly an edge of absorption, by 0.4 to 1.0 eV.", "The remaining notes are on the crystal's structure and ground state.", "With spin–orbit coupling a gap in r²SCAN+rVV10 is usually too narrow, so it needn't be nearer the real one than the gap without."], "caution": "Some of these results are doubtful; see the notes after them.", "structure": {"cell": {"a": 7.108, "b": 11.816, "c": 7.342, "beta": 110.61}, "sites": [["Ti", "4g", 0, 0.1328, 0], ["S", "4i", 0.1159, 0, 0.2809], ["S", "4i", 0.2832, 0, 0.1065], ["I", "8j", 0.2564, 0.2991, 0.2394]], "relaxed_in": "r²SCAN+rVV10", "starting_structure": "a calculated one, made by putting other elements into a structure from the Materials Project or the Crystallography Open Database and relaxing it with the learned potential PET-OMat"}, "values": {"refractive_index_at_long_wavelengths": 2.67, "electronic_permittivity": 7.12, "refractive_index_at_589_nm": 2.77, "refractive_index_at_589_nm_by_polarisation": {"along b": 2.65, "at 42° from c": 2.66, "at 22° from a": 3.03}, "birefringence_at_long_wavelengths": 0.245, "birefringence_at_589_nm": 0.381, "abbe_number": null, "onset_of_direct_absorption_at_1_per_μm_eV": 1.5, "onset_above_band_gap_eV": 0.14, "onset_of_direct_absorption_at_10_per_μm_eV": 1.93, "direct_absorption_at_589_nm_per_μm": 9.2, "efficiency_of_an_ideal_solar_cell_0.5_μm_thick_by_direct_absorption_percent": 28.2}, "ground_state": {"method": "r²SCAN+rVV10", "program": "dft", "energy_above_hull_meV_per_atom": 34, "magnetic_order": "none"}, "notes_on_the_results": {"notes": ["Every transition is moved up by 0.70 eV, which without the coupling would make the least direct gap 1.71 eV, as in HSE06. The coupling narrows r²SCAN's least direct gap by 0.23 eV, to 0.78 eV, which the shift makes 1.48 eV. It narrows r²SCAN's band gap by 0.24 eV, and the same change turns the 1.60 eV in HSE06 into 1.36 eV.", "Some polarisation reaches 1 per μm at 1.48 eV, and at 1.86 eV all of them do, a spread of 0.38 eV. The first polarisation lies at 35° from a and the last at 15° from c, 90° apart.", "Up to 8 eV, the mean ε₂, smoothed by 0.1 eV, has peaks of 2.9 at 1.9 eV and 9.2 at 4.3 eV.", "Light of 589 nm lies above the direct gap, so the index there is the real part of a complex one, which we haven't tested and which can change fast with the wavelength. The mean index rises by 0.0026 from 656 to 486 nm, for an Abbe number of 687.7, which doesn't count, since the crystal absorbs at or near those wavelengths.", "Sunlight (AM1.5G) offers 34.4 mA/cm² above the band gap of 1.36 eV, of which a film 500 nm thick on a mirror, with no reflection at its front, absorbs 28.9 by direct transitions. With only the radiative loss of a perfect absorber with that gap, a film's efficiency would be 28.2%.", "Without the coupling, by the same functional and shift, absorption would reach 1 per μm at 1.71 eV, which is 0.11 eV above its band gap of 1.60 eV; the spread between polarisations would be 0.20 eV; at 589 nm the absorption would be 8.9 per μm and the index 2.79; a film's efficiency would be 26.6%.", "The remaining notes are on the crystal's structure and ground state.", "At its size, the gap in r²SCAN+rVV10 is typically 20 to 40% too narrow, by our tests, and can be under half the real one."]}, "run_times": {"this_property": ["r²SCAN single point, 2 runs (10 atoms): 14 s (32 k-points) and 30 s (160 k-points) on 4 vCPUs (AMD EPYC).", "r²SCAN single point with band energies (10 atoms, 84 k-points, bands at 151 k-points): 10 s on 16 vCPUs (Intel Xeon).", "r²SCAN single point with band energies, 2 runs (10 atoms, 84 k-points): 26 s (bands at 37 k-points) and 37 s (bands at 43 k-points) on 4 vCPUs.", "HSE06 single point with band energies (10 atoms, 63 k-points, bands at 9 k-points): 31 s on 16 vCPUs (Intel Xeon).", "r²SCAN+SOC single point with band energies (10 atoms, 63 k-points, with a search for the band edges over many further k-points): 33 s on 16 vCPUs (Intel Xeon).", "r²SCAN+SOC single point with independent-particle optics (10 atoms, 180 k-points, 1,440-point k-mesh for the optics, 240 bands): 14 min on 16 vCPUs (Intel Xeon).", "r²SCAN single point with independent-particle optics (10 atoms, 180 k-points, 1,440-point k-mesh for the optics, 120 bands): 82 s on 16 vCPUs (Intel Xeon).", "r²SCAN single point with independent-particle optics (10 atoms, 5×5×5 k-mesh, 120 bands, k·p interpolation between the k-points): 3.2 min on 4 vCPUs (Intel Xeon).", "Together these used 4.7 vCPU-hours."]}}